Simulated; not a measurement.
{"formula": "Sr3Ag3Au", "space_group": "C2/m", "property": "electric field gradients and quadrupole couplings", "method": {"name": "r²SCAN", "program": "dft", "known_error": "These runs use's own PAW data, which differ from the ground state's."}, "notes": ["The gradients are for atoms at rest. Vzz is the tensor's principal value of largest size. A coupling is the size of eQVzz/h, for the isotope's tabulated quadrupole moment Q (Stone, IAEA, INDC(NDS)-0833, 2021). A site's number counts its element's sites in the structure's order.", "Spin–orbit coupling is left out, which can move the gradients at and beside Au. In our tests it moved some heavy elements' by next to nothing, and Bi's in Bi₂Se₃ by over half."], "caution": "Some of these results are doubtful; see the notes after them.", "values": {"sites": {"Sr1": {"Vzz_1e21_V_per_m2": 2.07, "asymmetry": 0.37, "isotope": "87Sr", "quadrupole_coupling_size_MHz": 15.2, "highest_NQR_line_MHz": 2.51}, "Sr2": {"Vzz_1e21_V_per_m2": 1.14, "asymmetry": 0.97, "isotope": "87Sr", "quadrupole_coupling_size_MHz": 8.41, "highest_NQR_line_MHz": 1.29}, "Sr3": {"Vzz_1e21_V_per_m2": 1.95, "asymmetry": 0.3, "isotope": "87Sr", "quadrupole_coupling_size_MHz": 14.4, "highest_NQR_line_MHz": 2.37}, "Ag1": {"Vzz_1e21_V_per_m2": 7.15, "asymmetry": 0.37}, "Ag2": {"Vzz_1e21_V_per_m2": -4.95, "asymmetry": 0.66}, "Ag3": {"Vzz_1e21_V_per_m2": -6.18, "asymmetry": 0.6}, "Au": {"Vzz_1e21_V_per_m2": 16.5, "asymmetry": 0.39, "Vzz_axis": "at 86° to its shortest bond (to Ag)", "isotope": "197Au", "quadrupole_coupling_size_MHz": 219, "highest_NQR_line_MHz": 112}}}, "structure": {"cell": {"a": 11.507, "b": 4.591, "c": 16.259, "beta": 109.08}, "sites": [["Sr", "4i", 0.051, 0, 0.3944], ["Sr", "4i", 0.1045, 0, 0.9223], ["Sr", "4i", 0.2511, 0, 0.2383], ["Ag", "4i", 0.373, 0, 0.4579], ["Ag", "4i", 0.3957, 0, 0.922], ["Ag", "4i", 0.4618, 0, 0.7685], ["Au", "4i", 0.2521, 0, 0.6172]], "relaxed_in": "r²SCAN", "starting_structure": "a calculated one from the Alexandria database"}, "ground_state": {"method": "r²SCAN", "program": "dft", "energy_above_hull_meV_per_atom": 35, "magnetic_order": "none"}, "notes_on_the_results": {"notes": ["By Löwdin's projections in the DFT code, Au's d orbitals hold 9.74 electrons, and dxy + dx²−y² − (dxz + dyz)/2 − dz² is 0.00, with z along the axis of Vzz. These counts move charge from anions to cations, so they compare only between sites with like neighbours, and to about 0.03 electron. A positive imbalance makes Vzz more positive, but uneven p orbitals, which aren't counted, often outweigh it.", "The gradient at Au is less sure than the known error says. Those of linear gold(I) were 11 to 38% too small, and those of square-planar gold(III) up to 1.9 mm/s off, most of all where the measured one is near zero.", "At Sr1, Sr2, Sr3, Ag1, Ag2 and Ag3, a coarser mesh of k-points may change the gradient by up to a quarter, or by 0.04 × 10²¹ V/m² where it is small.", "Where the asymmetry is near 1, Vzz's sign and axis say little."]}, "run_times": {"this_property": ["r²SCAN single point with electric field gradients (14 atoms, 540 k-points): 42 s on 16 vCPUs (Intel Xeon).", "r²SCAN single point with electric field gradients on a coarser k-mesh as a check (14 atoms, 225 k-points): 2.0 min on 4 vCPUs (Intel Xeon).", "r²SCAN single point (14 atoms, 225 k-points): 27 s on 16 vCPUs (AMD EPYC).", "Together these used 27 vCPU-minutes."]}}